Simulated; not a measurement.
{"film": "amorphous In–Zn oxide (In:Zn = 2:1)", "defect": "one or two trapped holes", "series": "Trapped holes in amorphous In–Zn oxide (In:Zn = 2:1), from site to site", "method": "Plane-wave PAW DFT in our DFT code, at the one k-point (¼, ¼, ¼) and at the film's own fixed lattice. r²SCAN found the structures, with the middle of a smooth cutoff at 330 eV in the searches and then at 540 eV. HSE06, DD-PBE0 and HISS are single points at those structures, at 510 eV. DD-PBE0 has 1/ε∞ = 0.246 of exact exchange, by the film's calculated ε∞, and HISS is a double range-separated hybrid. An even number of electrons was relaxed without spin, and then tested for a lower magnetic state in r²SCAN, but not in the hybrids. \"HSE06, relaxed\" is no single point, but has each structure converged again in HSE06. At each charge DFT relaxed starting structures about the site. Where a first round of those gave a form of the wanted sort, with an even number of electrons, a learned potential proposed more. The lowest form of that sort was taken, which needn't be the lowest in the cell. Where hops were searched, it then settled, step by step, into any lower minimum that it reaches with its charge kept, either over less than 0.2 eV or, if that minimum is no hop away, by a way no higher than its lowest hop. The film wasn't annealed about it. No atom comes or goes, and charge 0 is the perfect film. At +2 two O are bonded, as a peroxide. The first starts lay within about 3.5 Å of the chosen O, and were followed wherever they relaxed to. At +1 one hole is trapped, within 4.2 Å of the chosen O, and may lie on other atoms. A single hole counts as trapped if two atoms have at least 0.45 of its spin in r²SCAN, by Hirshfeld's moments. r²SCAN tends to spread a hole, and to distort the film too little about it. It may find none where a hybrid would, and the hybrids' single points may bind one too weakly. That, or a missed form, would make the correlation energy U too low. So a hole was also relaxed in HSE06 directly, with the metals pushed back from one O near the defect, and the spin set there. It began from r²SCAN's lowest minimum, or from the form with no hole, and r²SCAN's starts may include its result. In \"HSE06, relaxed\", levels and comparisons between sites take the lower of the two forms, unless that hole went over 4.2 Å away. Where it's over 0.1 eV the lower, those comparisons leave out the other methods' values that involve this charge, as a film's means always do. They leave out those values in every method where HSE06's hole didn't stay at the defect, and r²SCAN's lies over 0.2 eV above one that spread or went elsewhere. A formation energy has the Fermi level at the same method's conduction edge and has Kumagai and Oba's correction for a charge's images. A level (q/q′) is the Fermi level at which those charges' lowest forms tie. Unless they say otherwise, levels are counted from the same method's conduction edge in the perfect cell, with its atoms at rest, so a positive one is in the band. The valence edge is that cell's highest filled level, and a level under it means that the holes would rather be in the band. Two charges' forms may lie at different places, and what is calculated from both then includes the energy of that move. The edges are from a 2×2×2 mesh through Γ. Electrons that spread over more than a quarter of the atoms are the band's, and give no value. Atoms' charges and spins, lengths and harmonic wavenumbers are r²SCAN's, the last with all but the defect's own atoms held. A free energy adds the ideal gases, those atoms' modes and an O₂'s spin states, less the chosen O's three modes for each O of the film that those atoms include or replace, and no other change in the film's vibrations or edges. To see whether the glass itself had relaxed, each of r²SCAN's forms was undone and relaxed, which can miss a gain. A form one hop away wasn't, and may include one. It's the end of a hop that was recorded, and others may end lower. In, Ga and Zn count as bonded to O, F or N within 2.65, 2.35 and 2.5 Å, and to Cl within 0.35 more. Two anions are bonded within 2.1 Å, or 2.3 with Cl. A metal's count of O leaves out an added O₂. Its bond to O is broken or made if it passes that length by 0.15 Å on both sides. Coordinates are in Å from the middle of the defect's anions, or from the O that has most of a lone hole, as are a form's distances to the chosen site and to other forms. The film's change leaves out any atom that is added or taken out, with its bonds.", "film's_making": "The film is modelled by 8 cubic, periodic and stoichiometric cells of 168 atoms, with no surface and no hydrogen of their own. A learned potential cooled each from a melt, at 30 K/ps from 1,900 to 700 K, at no pressure. Most compositions were cooled more slowly, but those like this one then tend to crystallise. r²SCAN relaxed the cells to zero pressure, though a cube keeps a shear stress of about 1 GPa, and aged them: it put a vacancy (neutral, and +2) or a proton at each O, or a hydride beside each metal atom, relaxed, undid that and relaxed again, and kept any form that was over 0.04 eV lower with no O–O or metal–metal bond. A wider search can still find lower ones. A sputtered or ALD film isn't made so, and its structure may differ.", "known_errors": "At 30 sites of ten such defects in three compositions, r²SCAN's search was repeated with up to twice the starts and other random shakes. Of their 55 forms, 51 kept their energy within 0.05 eV. The other four differed by 0.3 to 0.5 eV (20 to 35% of r²SCAN's mean gap), two each way, so a search can miss a lower form. In cells four times as large, relaxed again in r²SCAN at the lower cutoff and with no new search, 55 formation energies moved by 0.13 eV, and 39 levels by 0.12 (root mean squares; both about 9% of that gap). Those of charged added O, of two holes and of two trapped electrons moved by up to 0.5. One lone hole spread further there. At the same structures, 16 r²SCAN levels differed in VASP by 0.04 eV, and 47 formation energies by 0.08 (root mean squares; 3 and 6% of that gap). From each method's conduction edge, 27 two-electron levels of added O, and of N, F or Cl in an O's place, lay on average 0.60 eV higher in r²SCAN than in the RPA with G₀W₀'s edge, and 0.42 higher in HSE06 (20 and 14% of G₀W₀'s gap). DD-PBE0's and HISS's differed from the RPA's by 2 and 4% of it (root mean squares).", "lab_check": "No energy or level of this defect in an amorphous film was compared with a measurement, so those and their trends with composition are unchecked. We found no sound measured energy of a peroxide of In, Ga or Zn. In crystals, the enthalpies of making Li₂O₂, SrO₂ and BaO₂ from their metals' oxides and O₂ were compared with measured ones, at 298 K and with r²SCAN's harmonic modes. HSE06's were too high by 0.29 eV for each added O (a root mean square; 49% of their size), which misses our bar of 0.2 eV, DD-PBE0's by 49%, HISS's by 41% and r²SCAN's by 27%. HSE06's changes between metals were off by 17% of the measured changes, within our bar of 50%. In crystalline β-Ga₂O₃ a spin resonance is put down to a hole that traps itself on one O, though that is disputed. r²SCAN's search found none there, which is a miss. HSE06's direct relaxation was added after that, and so doesn't count, but traps one, with its level 0.14 eV (3% of the gap) over the valence edge. HSE06's gap of amorphous InGaZnO₄ is 21% under measured ones, and DD-PBE0's and HISS's are 8 to 9% over.", "cell": {"atoms": "In48 Zn24 O96", "side_Å": 13.01, "film's_density_g/cm³": 6.48}, "site": "cell 6, site 121, an O that was chosen for having the largest share of its cell's highest filled level in r²SCAN", "that_O_in_the_perfect_film": {"its_metals_(and_how_many_O_each_has)": "In at 2.02 Å (5 O), In at 2.03 Å (5 O), Zn at 2.34 Å (5 O)", "Bader_charge_e": -1.26, "electron's_potential_energy_over_the_mean_at_O_eV": 0.5, "atoms_within_3.5_Å_of_it_xyz": "O 0.00 0.00 0.00; In 1.12 -1.43 -0.90; In 0.50 1.54 1.24; Zn -1.38 -1.14 1.51; Zn -1.59 -0.67 -1.84; O -0.53 0.15 2.66; O -2.50 -1.06 -0.16; O -0.70 0.81 -2.60; Zn -1.13 2.28 -1.33; O -0.57 -2.49 -1.65; O 0.43 3.03 -0.39; O 3.04 -0.64 -0.23; O 1.74 -1.61 2.48"}, "cell's_gap_eV": {"r²SCAN": 0.78, "HSE06": 1.84, "DD-PBE0": 2.48, "HISS": 2.74, "HSE06, relaxed": 1.9}, "calculated_static_permittivity_in_the_correction": 14.2, "charges": [{"charge": "+2", "starting_structures": "42, of which 2 shared their charge with a band, or had no bond to hold it", "it_is": "a peroxide ion", "bonds": ["O–O at 1.490 Å"], "its_anions": [{"atom": "O", "its_metals_(and_how_many_O_each_has)": "Zn at 1.99 Å (5 O), Zn at 2.07 Å (4 O)", "Bader_charge_e": -0.7}, {"atom": "O", "its_metals_(and_how_many_O_each_has)": "In at 2.12 Å (5 O), In at 2.21 Å (5 O)", "Bader_charge_e": -0.71}], "from_the_chosen_site_Å": 1.39, "film's_change": {"furthest_move": "O by 0.91 Å", "move_over_0.5_Å": "3 O and 1 Zn", "bonds_broken": "1 In–O and 3 Zn–O", "bonds_made": "1 Zn–O"}, "atoms_within_3.5_Å_xyz": "O -0.44 0.17 -0.57; O 0.44 -0.17 0.57; Zn -1.88 -1.21 -0.57; Zn -1.14 2.03 0.01; In 1.13 -2.15 0.26; In 0.49 1.04 2.42; O 0.50 2.56 0.90; Zn 0.94 -0.62 -2.62; O -2.33 -1.55 1.28; Zn 1.79 2.42 -0.63; O -0.63 -2.99 -0.39; O 2.05 -1.75 -1.58; O 2.32 0.99 -1.91; O 2.98 -1.30 1.01", "its_own_atoms'_wavenumbers_cm⁻¹": [846, 548, 426, 292, 234, 151], "formation_energy_eV": {"r²SCAN": 1.91, "HSE06": 2.14, "DD-PBE0": 2.72, "HISS": 3.02, "HSE06, relaxed": 2.17}, "of_which_the_images'_correction_in_r²SCAN_eV": 0.42}, {"charge": "+1", "starting_structures": "12, of which 12 spread the hole over many atoms", "no_form_in_r²SCAN": "r²SCAN found none here.", "the_hole_as_it_relaxed_in_HSE06_directly,_with_that_method's_lengths_and_spins": {"atoms_with_at_least_0.1_of_the_hole's_spin": [{"atom": "O", "its_metals_(and_how_many_O_each_has)": "Zn at 1.92 Å (4 O), Zn at 2.04 Å (4 O), Zn at 2.09 Å (5 O), Zn at 2.32 Å (5 O)", "spin": 0.47}, {"atom": "O", "its_metals_(and_how_many_O_each_has)": "In at 2.07 Å (5 O), In at 2.07 Å (5 O)", "spin": 0.42, "from_the_first_Å": 2.25}], "from_the_chosen_site_Å": 2.6, "from_the_other_charges'_forms_Å": {"+2": 1.3}, "film's_change": {"furthest_move": "Zn by 0.66 Å", "move_over_0.5_Å": "1 Zn", "bonds_broken": "1 In–O and 2 Zn–O", "bonds_made": "1 Zn–O"}, "formation_energy_eV": {"HSE06, relaxed": 1.35}}}], "levels_from_the_conduction_edge_eV": {"(+2/0)": {"r²SCAN": -0.96, "HSE06": -1.07, "DD-PBE0": -1.36, "HISS": -1.51, "HSE06, relaxed": -1.09}, "(+2/+1)": {"HSE06, relaxed": -0.82}, "(+1/0)": {"HSE06, relaxed": -1.35}}, "those_levels_over_the_valence_edge_eV": {"(+2/0)": {"r²SCAN": -0.17, "HSE06": 0.77, "DD-PBE0": 1.13, "HISS": 1.23, "HSE06, relaxed": 0.82}, "(+2/+1)": {"HSE06, relaxed": 1.08}, "(+1/0)": {"HSE06, relaxed": 0.55}}, "correlation_energy_U,_the_second_electron's_level_less_the_first's_eV": {"HSE06, relaxed": -0.54}, "notes": ["At charge +2, the film doesn't go back once the defect is undone, but in r²SCAN stays 0.05 eV over where it began.", "In r²SCAN the level (+2/0) is under the valence edge, so that charge's holes would rather be in the band."], "note_on_the_runs": "A run of rough relaxations has up to four, with the time of all and the steps of the longest.", "run_times": ["rough r²SCAN relaxations of a search, in our DFT code, 31 runs (168 atoms): 49 to 876 s each on 4 vCPUs (AMD EPYC, Intel Xeon).", "relaxations with a learned potential, and not DFT (168 atoms): 7 s on one shared H100.", "r²SCAN relaxation and single point, in our DFT code, 3 runs (168 atoms): 157 to 448 s each on 8 vCPUs (AMD EPYC, AMD EPYC 9755).", "single points in HSE06, DD-PBE0, HISS, with the search for lower states, in our DFT code (168 atoms): 42 s on one H100.", "HSE06 relaxation and single point, in our DFT code, 2 runs (168 atoms): 30 to 57 s each on one H100.", "r²SCAN force constants by finite differences, in our DFT code, 2 runs (168 atoms): 300 to 861 s each on 8 vCPUs (AMD EPYC 9755).", "single points in HSE06, DD-PBE0, HISS, with the search for lower states, in our DFT code (168 atoms): 42 s on one H200.", "HSE06 relaxation and single point, in our DFT code (168 atoms): 20 s on one H200.", "single points in r²SCAN, HSE06, DD-PBE0, HISS, with the search for lower states, in our DFT code (168 atoms): 130 s on one H200.", "single points in HSE06, with the search for lower states, in our DFT code (168 atoms): 42 s on one H100."]}